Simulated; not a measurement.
{"subject": "A step of wet etching: the Si–O bond of Si(NH₂)₃–OSiH₃, attacked in water by H₃O⁺ (hydrolysis), with 3 further water molecules", "context": "The cluster is a free molecule that stands for one site of silicon oxynitride, with no lattice to hold it. The etchant is met in acid baths. Clusters and etchants are crossed systematically, so this needn't be a workable etch, and one step's rate isn't a film's etch rate.", "cluster_smiles": "N[Si:1](N)(N)[O:2][SiH3]", "etchant_smiles": "[OH3+:3]", "numbered_atoms": "1 is the centre, 2 leaves it, and 3 or an atom like it attacks. Protons on N, O, S and halogens are free to move, so the names are of the starting forms.", "total_charge": 1, "method": {"search": "A learned potential (OrbMol-v2), with a correction for the solvent that we fitted to DFT, searched at random for the complexes, intermediates and saddles, with protons passing directly or by way of the other molecules. It kept only paths on which the named etchant breaks the named bond, though a water may bind the centre too, and which leave the cluster's other bonds whole. So an attack by another of the molecules, on another bond or on a capping group may be faster. Most of that search ran on a quicker network that we taught to copy the potential, which then refined the lowest. All structures are closed shells, so no path by way of radicals, or of the solid's own electrons and holes, was searched.", "structures_and_vibrations": "B3LYP-D4 in PySCF, in a C-PCM continuum of water with SMD's radii (but at least 2 Å for metals), then converged the lowest candidates, followed each saddle downhill to both its ends by relaxations in short steps, and gave the vibrations, by differences of its forces. Its basis is def2-SVP on H to F, and def2-TZVP on heavier atoms without the main groups' f functions, with diffuse functions on N, chalcogens and halogens. Every structure, vibration and energy here is from DFT or beyond. ", "energies": "Final energies are single points by PySCF, in the def2-TZVPD basis with density fitting, in SMD's continuum of water at 25 °C, with SMD18's radii for Br and I and at least 2 Å for each metal. Elements past Kr have def2's scalar-relativistic core potentials, and there is no other relativity, no spin–orbit coupling and no counterpoise correction. The second continuum is C-PCM, with 1.2 times the van der Waals radii (1.32 Å for H, and at least 2.4 Å for metals) and no surface tensions. The values in a vacuum are on the same structures. There most ions with two or more negative charges don't bind their last electrons, which only the basis holds in. CCSD(T) is a composite estimate of its basis limit in a vacuum, with ωB97M-V's solvation energy added: Hartree–Fock in quadruple zeta, MP2's correlation extrapolated from triple and quadruple zeta (both by PySCF), and Psi4's DLPNO-CCSD(T) less its local MP2 in triple zeta, with its normal cut-offs, but for a tight one on pairs and looser ones on triples. The bases are jun-cc-pV(n+d)Z for H, B to F and Al to Cl, cc-pwCVnZ for the d block, and aug-cc-pwCVnZ less its highest diffuse shell for the heavier p block, with core potentials from Cu on. The d block's outer cores and the heavier p block's d shells are correlated, and other cores are frozen. On 14 small reactions of ours, the local approximation was 0.014 eV (0.6% of their mean size) from canonical CCSD(T) on average, and at most 0.04 eV (3%), and bound every complex a little too weakly.", "charges_and_bond_orders": "Charges, Wiberg's bond orders (both in intrinsic atomic orbitals) and frontier levels are ωB97M-V's in SMD. Atoms are numbered by their lines in that point's own structure, and angles are in degrees.", "free_energies": "A free energy adds to each method's energy the zero-point and thermal terms of a rigid rotor and harmonic oscillator, with Grimme's free-rotor entropy for soft modes, at 1 mol/L. Each state is the lowest arrangement that was found for it, with no symmetry number or entropy of conformers, so values are for one bond. Changes of conformer and of hydrogen bonds, the moves of protons away from an intermediate's centre or within the reactants' and products' complexes, and a metal's uptake of water are all taken to be fast.", "barriers_and_rates": "The barrier is the largest rise in free energy along the path, from the separate reactants, their complex, or any intermediate that is reached before that rise's top. B3LYP-D4, with estimated thermal terms, judges which minima off the path are so reached. But where such a minimum seemed deep enough to raise the barrier, and its way in lay within about 30 kJ/mol of that top, ωB97M-V at 25 °C settles it for all methods. Every method's barrier is along the path that is lowest by ωB97M-V, which needn't be its own lowest. Rates are Eyring's, with no tunnelling or recrossing. The continuum is that of pure water at 25 °C at every temperature, which is a rough stand-in for a hot or concentrated bath, and its own entropy is counted in the energy. Bringing molecules together costs a gas's entropy here, so a barrier from the separate reactants probably grows too fast with temperature, by roughly 15 kJ/mol in 100 K, and these rates give no reliable activation energy."}, "known_errors": "These calculations missed their check against measurements, in every method. On 31 measured rates of molecules in water, ωB97M-V's barriers are 13 kJ/mol (17%) off on average, which is over a hundredfold in rate. It orders 49 of 53 clearly different pairs of molecules' rates rightly, but its differences are about as far off as the measured ones are large. Against 19 etch rates of Si, Ge and their compounds, each taken as one site's barrier, it's 27 kJ/mol (30%) off, and orders only 16 of 21 clear pairs rightly, so it doesn't predict selectivities. Its 22 activation energies are 30 kJ/mol (51%) too low on average. No molecule tested an oxidation, fluoride's attack on Si, or any bond of Si or Ge but Si–O, and nothing tested HfO₂, ZrO₂, a low-k film or any III–V compound but AlN. For Si–O bonds, ωB97M-V's barriers are 13 kJ/mol (19%) too high on average for four methylsiloxanes with H₃O⁺ and OH⁻, but 30 (30%) too low against six etch rates of silica. Water's own path also runs in such a bath, so a barrier above water's doesn't mean that this etchant slows the step. In our own tests, three new searches in place of the one, with an earlier and less thorough way of following them up, moved 102 barriers by 4 kJ/mol (6%) on average, 13 of them by over 10, and by at most 26. Converging and vibrating the structures again in a triple-zeta basis on every atom moved 21 smaller cases' barriers by 1.2 kJ/mol (1.4%) on average, and by at most 4. The forces leave out the grid's response. Adding it, on a finer grid, moved 34 structures' free energies by 0.3 kJ/mol on average (0.4% of a typical barrier), and by at most 3.", "separate_reactants": {"about": "The zero of every level is the cluster alone at 1 mol/L, and the etchant together with its waters at 1 mol/L, each in the continuum.", "cluster": {"centre": "Si2", "centre's_charge": 1.79, "centre's_neighbours": [{"atoms": "Si2–O5", "group": "O(Si), which leaves", "length_ang": 1.659, "bond_order": 0.67, "charge": -1.03, "hydrogen_bonds_accepted": 0}, {"atoms": "Si2–N1", "group": "NH₂", "length_ang": 1.719, "bond_order": 0.79, "charge": -1.06, "hydrogen_bonds_accepted": 0, "angle_from_the_leaving_atom": 104}, {"atoms": "Si2–N3", "group": "NH₂", "length_ang": 1.704, "bond_order": 0.83, "charge": -1.06, "hydrogen_bonds_accepted": 0, "angle_from_the_leaving_atom": 118}, {"atoms": "Si2–N4", "group": "NH₂", "length_ang": 1.715, "bond_order": 0.81, "charge": -1.06, "hydrogen_bonds_accepted": 0, "angle_from_the_leaving_atom": 103}], "highest_filled_eV": -9.337, "lowest_empty_eV": 0.83}, "etchant_with_its_waters": {"molecules": "H₃O⁺ + 3 H₂O", "highest_filled_eV": -12.24, "imaginary_modes_counted_as_real_per_cm": ["30i"]}}, "mechanism": "associative: the centre takes a new group, and the bond breaks afterwards", "lowest_path_found": [{"point": "the reactants' complex", "molecules": "Si₂H₁₀N₃O⁺ + 4 H₂O", "free_energy_at_25_C_kJ_per_mol": {"ωB97M-V": -17.9, "PBE0-D3(BJ)": -25.8, "r²SCAN-D4": -21.5, "LC-ωPBE-D3(BJ)": -20.6, "ωB97M-V in C-PCM": -25.5}, "energy_without_thermal_terms_by_ωB97M-V_kJ_per_mol": -82.1, "centre": "Si2", "centre's_charge": 1.84, "centre's_neighbours": [{"atoms": "Si2–O5", "group": "O(Si), which leaves", "length_ang": 1.617, "bond_order": 0.76, "charge": -1.01, "hydrogen_bonds_accepted": 0}, {"atoms": "Si2–N1", "group": "NH₃", "length_ang": 1.823, "bond_order": 0.56, "charge": -0.82, "hydrogen_bonds_accepted": 0, "angle_from_the_leaving_atom": 102}, {"atoms": "Si2–N3", "group": "NH₂", "length_ang": 1.679, "bond_order": 0.89, "charge": -1.05, "hydrogen_bonds_accepted": 0, "angle_from_the_leaving_atom": 110}, {"atoms": "Si2–N4", "group": "NH₂", "length_ang": 1.707, "bond_order": 0.82, "charge": -1.02, "hydrogen_bonds_accepted": 1, "angle_from_the_leaving_atom": 119}], "imaginary_modes_counted_as_real_per_cm": ["10i"]}, {"point": "saddle 1", "what": "Between the two ends of its descents, Si2–O9 forms.", "unstable_mode_per_cm": "62i", "that_mode_mostly_changes": ["Si2–O9"], "free_energy_at_25_C_kJ_per_mol": {"ωB97M-V": 1.1, "PBE0-D3(BJ)": 0.9, "r²SCAN-D4": -0.3, "LC-ωPBE-D3(BJ)": 1.7, "ωB97M-V in C-PCM": -4.0}, "energy_without_thermal_terms_by_ωB97M-V_kJ_per_mol": -73.7, "centre": "Si2", "centre's_charge": 1.81, "centre's_neighbours": [{"atoms": "Si2–O5", "group": "O(Si), which leaves", "length_ang": 1.621, "bond_order": 0.74, "charge": -1.01, "hydrogen_bonds_accepted": 0}, {"atoms": "Si2–N1", "group": "NH₃", "length_ang": 1.849, "bond_order": 0.55, "charge": -0.79, "hydrogen_bonds_accepted": 0, "angle_from_the_leaving_atom": 98}, {"atoms": "Si2–N3", "group": "NH₂", "length_ang": 1.716, "bond_order": 0.81, "charge": -1.01, "hydrogen_bonds_accepted": 1, "angle_from_the_leaving_atom": 113}, {"atoms": "Si2–N4", "group": "NH₂", "length_ang": 1.69, "bond_order": 0.87, "charge": -1.04, "hydrogen_bonds_accepted": 0, "angle_from_the_leaving_atom": 119}, {"atoms": "Si2–O9", "group": "OH₂", "length_ang": 2.718, "bond_order": 0.09, "charge": -0.79, "hydrogen_bonds_accepted": 0, "angle_from_the_leaving_atom": 81}]}, {"point": "intermediate 1", "what": "an adduct", "molecules": "Si₂H₁₂N₃O₂⁺ + 3 H₂O", "free_energy_at_25_C_kJ_per_mol": {"ωB97M-V": -24.4, "PBE0-D3(BJ)": -26.9, "r²SCAN-D4": -29.5, "LC-ωPBE-D3(BJ)": -28.3, "ωB97M-V in C-PCM": -27.9}, "energy_without_thermal_terms_by_ωB97M-V_kJ_per_mol": -101.1, "centre": "Si2", "centre's_charge": 1.76, "centre's_neighbours": [{"atoms": "Si2–O5", "group": "O(Si), which leaves", "length_ang": 1.66, "bond_order": 0.66, "charge": -1.02, "hydrogen_bonds_accepted": 0}, {"atoms": "Si2–N1", "group": "NH₂", "length_ang": 1.706, "bond_order": 0.85, "charge": -1.04, "hydrogen_bonds_accepted": 0, "angle_from_the_leaving_atom": 120}, {"atoms": "Si2–N3", "group": "NH₂", "length_ang": 1.742, "bond_order": 0.76, "charge": -1.01, "hydrogen_bonds_accepted": 1, "angle_from_the_leaving_atom": 113}, {"atoms": "Si2–N4", "group": "NH₃", "length_ang": 1.968, "bond_order": 0.44, "charge": -0.76, "hydrogen_bonds_accepted": 0, "angle_from_the_leaving_atom": 89}, {"atoms": "Si2–O10", "group": "OH₂", "length_ang": 1.885, "bond_order": 0.42, "charge": -0.71, "hydrogen_bonds_accepted": 0, "angle_from_the_leaving_atom": 90}], "imaginary_modes_counted_as_real_per_cm": ["51i"]}, {"point": "saddle 2", "what": "Between the two ends of its descents, H20 moves from O9 to O8, H23 moves from O8 to N3 and H24 moves from O10 to O9.", "unstable_mode_per_cm": "196i", "that_mode_mostly_changes": ["O8–H20", "O9–H20", "O10–H24"], "free_energy_at_25_C_kJ_per_mol": {"ωB97M-V": 3.0, "PBE0-D3(BJ)": -8.9, "r²SCAN-D4": -15.1, "LC-ωPBE-D3(BJ)": -2.8, "ωB97M-V in C-PCM": 2.6}, "energy_without_thermal_terms_by_ωB97M-V_kJ_per_mol": -83.5, "centre": "Si2", "centre's_charge": 1.77, "centre's_neighbours": [{"atoms": "Si2–O5", "group": "O(Si), which leaves", "length_ang": 1.67, "bond_order": 0.67, "charge": -1.02, "hydrogen_bonds_accepted": 0}, {"atoms": "Si2–N1", "group": "NH₂", "length_ang": 1.747, "bond_order": 0.76, "charge": -1.0, "hydrogen_bonds_accepted": 1, "angle_from_the_leaving_atom": 118}, {"atoms": "Si2–N3", "group": "NH₂", "length_ang": 1.75, "bond_order": 0.75, "charge": -1.0, "hydrogen_bonds_accepted": 1, "angle_from_the_leaving_atom": 119}, {"atoms": "Si2–N4", "group": "NH₃", "length_ang": 2.021, "bond_order": 0.4, "charge": -0.76, "hydrogen_bonds_accepted": 0, "angle_from_the_leaving_atom": 87}, {"atoms": "Si2–O10", "group": "OH", "length_ang": 1.785, "bond_order": 0.53, "charge": -0.85, "hydrogen_bonds_accepted": 1, "angle_from_the_leaving_atom": 96}], "other_changing_bonds": [{"atoms": "O8–H20", "length_ang": 1.343, "bond_order": 0.31}, {"atoms": "O9–H20", "length_ang": 1.113, "bond_order": 0.52}, {"atoms": "O9–H24", "length_ang": 1.053, "bond_order": 0.61}, {"atoms": "O10–H24", "length_ang": 1.468, "bond_order": 0.23}]}, {"point": "intermediate 2", "what": "an adduct", "molecules": "Si₂H₁₂N₃O₂⁺ + 3 H₂O", "free_energy_at_25_C_kJ_per_mol": {"ωB97M-V": -78.4, "PBE0-D3(BJ)": -82.1, "r²SCAN-D4": -85.1, "LC-ωPBE-D3(BJ)": -82.3, "ωB97M-V in C-PCM": -83.4}, "energy_without_thermal_terms_by_ωB97M-V_kJ_per_mol": -166.9, "centre": "Si2", "centre's_charge": 1.8, "centre's_neighbours": [{"atoms": "Si2–O5", "group": "O(Si), which leaves", "length_ang": 1.654, "bond_order": 0.67, "charge": -1.02, "hydrogen_bonds_accepted": 0}, {"atoms": "Si2–N1", "group": "NH₃", "length_ang": 1.965, "bond_order": 0.45, "charge": -0.76, "hydrogen_bonds_accepted": 0, "angle_from_the_leaving_atom": 90}, {"atoms": "Si2–N3", "group": "NH₂", "length_ang": 1.732, "bond_order": 0.78, "charge": -1.01, "hydrogen_bonds_accepted": 1, "angle_from_the_leaving_atom": 120}, {"atoms": "Si2–N4", "group": "NH₃", "length_ang": 1.966, "bond_order": 0.44, "charge": -0.76, "hydrogen_bonds_accepted": 0, "angle_from_the_leaving_atom": 90}, {"atoms": "Si2–O8", "group": "OH", "length_ang": 1.649, "bond_order": 0.76, "charge": -0.93, "hydrogen_bonds_accepted": 0, "angle_from_the_leaving_atom": 117}]}, {"point": "saddle 3", "what": "Between the two ends of its descents, Si2–O8 forms, H20 moves from O8 to O7 and H24 moves from O7 to N3.", "unstable_mode_per_cm": "1057i", "that_mode_mostly_changes": ["N3–H24", "O7–H24"], "free_energy_at_25_C_kJ_per_mol": {"ωB97M-V": -11.1, "PBE0-D3(BJ)": -18.5, "r²SCAN-D4": -28.8, "LC-ωPBE-D3(BJ)": -21.6, "ωB97M-V in C-PCM": -8.7}, "energy_without_thermal_terms_by_ωB97M-V_kJ_per_mol": -93.4, "centre": "Si2", "centre's_charge": 1.76, "centre's_neighbours": [{"atoms": "Si2–O5", "group": "O(Si), which leaves", "length_ang": 1.704, "bond_order": 0.61, "charge": -1.03, "hydrogen_bonds_accepted": 0}, {"atoms": "Si2–N1", "group": "NH₃", "length_ang": 1.956, "bond_order": 0.46, "charge": -0.75, "hydrogen_bonds_accepted": 0, "angle_from_the_leaving_atom": 91}, {"atoms": "Si2–N3", "group": "NH₂", "length_ang": 1.856, "bond_order": 0.6, "charge": -0.9, "hydrogen_bonds_accepted": 1, "angle_from_the_leaving_atom": 95}, {"atoms": "Si2–N4", "group": "NH₃", "length_ang": 1.944, "bond_order": 0.47, "charge": -0.76, "hydrogen_bonds_accepted": 0, "angle_from_the_leaving_atom": 93}, {"atoms": "Si2–O8", "group": "OH₂", "length_ang": 1.977, "bond_order": 0.37, "charge": -0.71, "hydrogen_bonds_accepted": 1, "angle_from_the_leaving_atom": 179}, {"atoms": "Si2–O9", "group": "OH", "length_ang": 1.719, "bond_order": 0.63, "charge": -0.93, "hydrogen_bonds_accepted": 0, "angle_from_the_leaving_atom": 95}], "other_changing_bonds": [{"atoms": "N3–H24", "length_ang": 1.336, "bond_order": 0.4}, {"atoms": "O7–H20", "length_ang": 1.428, "bond_order": 0.26}, {"atoms": "O7–H24", "length_ang": 1.185, "bond_order": 0.46}, {"atoms": "O8–H20", "length_ang": 1.068, "bond_order": 0.58}]}, {"point": "intermediate 3", "what": "an adduct", "molecules": "Si₂H₁₄N₃O₃⁺ + 2 H₂O", "free_energy_at_25_C_kJ_per_mol": {"ωB97M-V": -110.6, "PBE0-D3(BJ)": -108.4, "r²SCAN-D4": -114.8, "LC-ωPBE-D3(BJ)": -115.7, "ωB97M-V in C-PCM": -115.4}, "energy_without_thermal_terms_by_ωB97M-V_kJ_per_mol": -201.2, "centre": "Si2", "centre's_charge": 1.78, "centre's_neighbours": [{"atoms": "Si2–O5", "group": "O(Si), which leaves", "length_ang": 1.724, "bond_order": 0.58, "charge": -1.04, "hydrogen_bonds_accepted": 0}, {"atoms": "Si2–N1", "group": "NH₃", "length_ang": 1.963, "bond_order": 0.45, "charge": -0.75, "hydrogen_bonds_accepted": 0, "angle_from_the_leaving_atom": 90}, {"atoms": "Si2–N3", "group": "NH₃", "length_ang": 1.959, "bond_order": 0.46, "charge": -0.76, "hydrogen_bonds_accepted": 0, "angle_from_the_leaving_atom": 87}, {"atoms": "Si2–N4", "group": "NH₃", "length_ang": 1.973, "bond_order": 0.44, "charge": -0.76, "hydrogen_bonds_accepted": 0, "angle_from_the_leaving_atom": 89}, {"atoms": "Si2–O8", "group": "OH", "length_ang": 1.723, "bond_order": 0.62, "charge": -0.93, "hydrogen_bonds_accepted": 0, "angle_from_the_leaving_atom": 92}, {"atoms": "Si2–O9", "group": "OH", "length_ang": 1.75, "bond_order": 0.58, "charge": -0.9, "hydrogen_bonds_accepted": 1, "angle_from_the_leaving_atom": 171}], "imaginary_modes_counted_as_real_per_cm": ["4i"]}, {"point": "saddle 4", "what": "Between the two ends of its descents, H11 moves from N1 to O7 and H22 moves from O7 to O5.", "unstable_mode_per_cm": "790i", "that_mode_mostly_changes": ["N1–H11", "O7–H11"], "free_energy_at_25_C_kJ_per_mol": {"ωB97M-V": -9.3, "PBE0-D3(BJ)": -15.2, "r²SCAN-D4": -23.8, "LC-ωPBE-D3(BJ)": -19.1, "ωB97M-V in C-PCM": -15.4}, "energy_without_thermal_terms_by_ωB97M-V_kJ_per_mol": -90.8, "centre": "Si2", "centre's_charge": 1.76, "centre's_neighbours": [{"atoms": "Si2–O5", "group": "OH(Si), which leaves", "length_ang": 1.922, "bond_order": 0.38, "charge": -0.85, "hydrogen_bonds_accepted": 0}, {"atoms": "Si2–N1", "group": "NH₂", "length_ang": 1.858, "bond_order": 0.6, "charge": -0.92, "hydrogen_bonds_accepted": 1, "angle_from_the_leaving_atom": 88}, {"atoms": "Si2–N3", "group": "NH₃", "length_ang": 1.951, "bond_order": 0.46, "charge": -0.76, "hydrogen_bonds_accepted": 0, "angle_from_the_leaving_atom": 86}, {"atoms": "Si2–N4", "group": "NH₃", "length_ang": 1.965, "bond_order": 0.44, "charge": -0.76, "hydrogen_bonds_accepted": 0, "angle_from_the_leaving_atom": 85}, {"atoms": "Si2–O8", "group": "OH", "length_ang": 1.717, "bond_order": 0.64, "charge": -0.94, "hydrogen_bonds_accepted": 0, "angle_from_the_leaving_atom": 174}, {"atoms": "Si2–O9", "group": "OH", "length_ang": 1.721, "bond_order": 0.61, "charge": -0.92, "hydrogen_bonds_accepted": 0, "angle_from_the_leaving_atom": 82}], "other_changing_bonds": [{"atoms": "N1–H11", "length_ang": 1.389, "bond_order": 0.36}, {"atoms": "O5–H22", "length_ang": 1.061, "bond_order": 0.58}, {"atoms": "O7–H11", "length_ang": 1.144, "bond_order": 0.5}, {"atoms": "O7–H22", "length_ang": 1.432, "bond_order": 0.24}]}, {"point": "intermediate 4", "what": "an adduct", "molecules": "Si₂H₁₄N₃O₃⁺ + 2 H₂O", "free_energy_at_25_C_kJ_per_mol": {"ωB97M-V": -10.9, "PBE0-D3(BJ)": -10.7, "r²SCAN-D4": -17.2, "LC-ωPBE-D3(BJ)": -16.0, "ωB97M-V in C-PCM": -13.0}, "energy_without_thermal_terms_by_ωB97M-V_kJ_per_mol": -106.9, "centre": "Si2", "centre's_charge": 1.76, "centre's_neighbours": [{"atoms": "Si2–O5", "group": "OH(Si), which leaves", "length_ang": 1.949, "bond_order": 0.36, "charge": -0.84, "hydrogen_bonds_accepted": 0}, {"atoms": "Si2–N1", "group": "NH₂", "length_ang": 1.802, "bond_order": 0.66, "charge": -0.99, "hydrogen_bonds_accepted": 1, "angle_from_the_leaving_atom": 87}, {"atoms": "Si2–N3", "group": "NH₃", "length_ang": 1.957, "bond_order": 0.44, "charge": -0.75, "hydrogen_bonds_accepted": 0, "angle_from_the_leaving_atom": 87}, {"atoms": "Si2–N4", "group": "NH₃", "length_ang": 1.989, "bond_order": 0.43, "charge": -0.75, "hydrogen_bonds_accepted": 0, "angle_from_the_leaving_atom": 87}, {"atoms": "Si2–O8", "group": "OH", "length_ang": 1.714, "bond_order": 0.64, "charge": -0.94, "hydrogen_bonds_accepted": 0, "angle_from_the_leaving_atom": 179}, {"atoms": "Si2–O9", "group": "OH", "length_ang": 1.739, "bond_order": 0.6, "charge": -0.9, "hydrogen_bonds_accepted": 0, "angle_from_the_leaving_atom": 82}]}, {"point": "saddle 5", "what": "Between the two ends of its descents, Si2–O5 breaks.", "unstable_mode_per_cm": "66i", "that_mode_mostly_changes": ["Si2–O5"], "free_energy_at_25_C_kJ_per_mol": {"ωB97M-V": -7.1, "PBE0-D3(BJ)": -6.1, "r²SCAN-D4": -12.9, "LC-ωPBE-D3(BJ)": -8.7, "ωB97M-V in C-PCM": -9.1}, "energy_without_thermal_terms_by_ωB97M-V_kJ_per_mol": -97.6, "centre": "Si2", "centre's_charge": 1.79, "centre's_neighbours": [{"atoms": "Si2–O5", "group": "OH(Si), which leaves", "length_ang": 2.532, "bond_order": 0.12, "charge": -0.9, "hydrogen_bonds_accepted": 0}, {"atoms": "Si2–N1", "group": "NH₂", "length_ang": 1.781, "bond_order": 0.7, "charge": -0.99, "hydrogen_bonds_accepted": 1, "angle_from_the_leaving_atom": 76}, {"atoms": "Si2–N3", "group": "NH₃", "length_ang": 1.962, "bond_order": 0.44, "charge": -0.76, "hydrogen_bonds_accepted": 0, "angle_from_the_leaving_atom": 85}, {"atoms": "Si2–N4", "group": "NH₃", "length_ang": 1.96, "bond_order": 0.45, "charge": -0.75, "hydrogen_bonds_accepted": 0, "angle_from_the_leaving_atom": 83}, {"atoms": "Si2–O8", "group": "OH", "length_ang": 1.673, "bond_order": 0.7, "charge": -0.93, "hydrogen_bonds_accepted": 0, "angle_from_the_leaving_atom": 175}, {"atoms": "Si2–O9", "group": "OH", "length_ang": 1.69, "bond_order": 0.7, "charge": -0.89, "hydrogen_bonds_accepted": 0, "angle_from_the_leaving_atom": 78}]}, {"point": "the products' complex", "molecules": "SiH₁₀N₃O₂⁺ + SiH₄O + 2 H₂O", "free_energy_at_25_C_kJ_per_mol": {"ωB97M-V": -70.5, "PBE0-D3(BJ)": -74.4, "r²SCAN-D4": -79.0, "LC-ωPBE-D3(BJ)": -74.1, "ωB97M-V in C-PCM": -70.7}, "energy_without_thermal_terms_by_ωB97M-V_kJ_per_mol": -162.4, "centre": "Si2", "centre's_charge": 1.8, "centre's_neighbours": [{"atoms": "Si2–O5", "group": "OH(Si), which leaves", "length_ang": 3.609, "bond_order": 0, "charge": -0.91, "hydrogen_bonds_accepted": 1}, {"atoms": "Si2–N1", "group": "NH₂", "length_ang": 1.746, "bond_order": 0.74, "charge": -1.01, "hydrogen_bonds_accepted": 1}, {"atoms": "Si2–N3", "group": "NH₃", "length_ang": 1.952, "bond_order": 0.45, "charge": -0.76, "hydrogen_bonds_accepted": 0}, {"atoms": "Si2–N4", "group": "NH₃", "length_ang": 1.971, "bond_order": 0.45, "charge": -0.77, "hydrogen_bonds_accepted": 0}, {"atoms": "Si2–O8", "group": "OH", "length_ang": 1.649, "bond_order": 0.75, "charge": -0.93, "hydrogen_bonds_accepted": 0}, {"atoms": "Si2–O9", "group": "OH", "length_ang": 1.665, "bond_order": 0.73, "charge": -0.91, "hydrogen_bonds_accepted": 0}]}], "another_path": {"mechanism": "associative: the centre takes a new group, and the bond breaks afterwards", "points": ["the reactants' complex", "saddle 1", "intermediate 1", "saddle 2", "intermediate 2", {"point": "saddle 6", "what": "Between the two ends of its descents, Si2–O8 forms.", "unstable_mode_per_cm": "88i", "that_mode_mostly_changes": ["Si2–O8"], "free_energy_at_25_C_kJ_per_mol": {"ωB97M-V": -22.8, "PBE0-D3(BJ)": -21.7, "r²SCAN-D4": -28.1, "LC-ωPBE-D3(BJ)": -24.3, "ωB97M-V in C-PCM": -23.7}, "energy_without_thermal_terms_by_ωB97M-V_kJ_per_mol": -112.6, "centre": "Si2", "centre's_charge": 1.79, "centre's_neighbours": [{"atoms": "Si2–O5", "group": "O(Si), which leaves", "length_ang": 1.664, "bond_order": 0.67, "charge": -1.02, "hydrogen_bonds_accepted": 0}, {"atoms": "Si2–N1", "group": "NH₃", "length_ang": 1.959, "bond_order": 0.45, "charge": -0.76, "hydrogen_bonds_accepted": 0, "angle_from_the_leaving_atom": 95}, {"atoms": "Si2–N3", "group": "NH₃", "length_ang": 1.96, "bond_order": 0.45, "charge": -0.75, "hydrogen_bonds_accepted": 0, "angle_from_the_leaving_atom": 94}, {"atoms": "Si2–N4", "group": "NH₂", "length_ang": 1.777, "bond_order": 0.71, "charge": -0.99, "hydrogen_bonds_accepted": 1, "angle_from_the_leaving_atom": 102}, {"atoms": "Si2–O8", "group": "OH₂", "length_ang": 2.585, "bond_order": 0.12, "charge": -0.78, "hydrogen_bonds_accepted": 0, "angle_from_the_leaving_atom": 176}, {"atoms": "Si2–O9", "group": "OH", "length_ang": 1.685, "bond_order": 0.71, "charge": -0.9, "hydrogen_bonds_accepted": 0, "angle_from_the_leaving_atom": 107}]}, {"point": "intermediate 5", "what": "an adduct", "molecules": "Si₂H₁₄N₃O₃⁺ + 2 H₂O", "free_energy_at_25_C_kJ_per_mol": {"ωB97M-V": -32.1, "PBE0-D3(BJ)": -32.6, "r²SCAN-D4": -40.1, "LC-ωPBE-D3(BJ)": -36.6, "ωB97M-V in C-PCM": -32.3}, "energy_without_thermal_terms_by_ωB97M-V_kJ_per_mol": -126.6, "centre": "Si2", "centre's_charge": 1.76, "centre's_neighbours": [{"atoms": "Si2–O5", "group": "O(Si), which leaves", "length_ang": 1.723, "bond_order": 0.59, "charge": -1.03, "hydrogen_bonds_accepted": 0}, {"atoms": "Si2–N1", "group": "NH₃", "length_ang": 1.966, "bond_order": 0.44, "charge": -0.74, "hydrogen_bonds_accepted": 0, "angle_from_the_leaving_atom": 89}, {"atoms": "Si2–N3", "group": "NH₃", "length_ang": 1.973, "bond_order": 0.44, "charge": -0.75, "hydrogen_bonds_accepted": 0, "angle_from_the_leaving_atom": 88}, {"atoms": "Si2–N4", "group": "NH₂", "length_ang": 1.812, "bond_order": 0.66, "charge": -0.99, "hydrogen_bonds_accepted": 1, "angle_from_the_leaving_atom": 168}, {"atoms": "Si2–O8", "group": "OH₂", "length_ang": 1.946, "bond_order": 0.38, "charge": -0.7, "hydrogen_bonds_accepted": 0, "angle_from_the_leaving_atom": 83}, {"atoms": "Si2–O9", "group": "OH", "length_ang": 1.713, "bond_order": 0.63, "charge": -0.93, "hydrogen_bonds_accepted": 0, "angle_from_the_leaving_atom": 94}]}, {"point": "saddle 7", "what": "Between the two ends of its descents, H21 moves from O10 to N4, H22 moves from O7 to O10 and H28 moves from O8 to O7.", "unstable_mode_per_cm": "1004i", "that_mode_mostly_changes": ["O10–H21", "N4–H21"], "free_energy_at_25_C_kJ_per_mol": {"ωB97M-V": -19.4, "PBE0-D3(BJ)": -29.1, "r²SCAN-D4": -39.0, "LC-ωPBE-D3(BJ)": -30.4, "ωB97M-V in C-PCM": -22.4}, "energy_without_thermal_terms_by_ωB97M-V_kJ_per_mol": -104.3, "centre": "Si2", "centre's_charge": 1.77, "centre's_neighbours": [{"atoms": "Si2–O5", "group": "O(Si), which leaves", "length_ang": 1.71, "bond_order": 0.6, "charge": -1.03, "hydrogen_bonds_accepted": 0}, {"atoms": "Si2–N1", "group": "NH₃", "length_ang": 1.956, "bond_order": 0.46, "charge": -0.76, "hydrogen_bonds_accepted": 0, "angle_from_the_leaving_atom": 89}, {"atoms": "Si2–N3", "group": "NH₃", "length_ang": 1.958, "bond_order": 0.45, "charge": -0.75, "hydrogen_bonds_accepted": 0, "angle_from_the_leaving_atom": 88}, {"atoms": "Si2–N4", "group": "NH₃", "length_ang": 1.858, "bond_order": 0.58, "charge": -0.88, "hydrogen_bonds_accepted": 0, "angle_from_the_leaving_atom": 170}, {"atoms": "Si2–O8", "group": "OH₂", "length_ang": 1.917, "bond_order": 0.4, "charge": -0.71, "hydrogen_bonds_accepted": 0, "angle_from_the_leaving_atom": 85}, {"atoms": "Si2–O9", "group": "OH", "length_ang": 1.71, "bond_order": 0.64, "charge": -0.94, "hydrogen_bonds_accepted": 0, "angle_from_the_leaving_atom": 99}], "other_changing_bonds": [{"atoms": "N4–H21", "length_ang": 1.273, "bond_order": 0.46}, {"atoms": "O7–H28", "length_ang": 1.509, "bond_order": 0.2}, {"atoms": "O8–H28", "length_ang": 1.037, "bond_order": 0.63}, {"atoms": "O10–H21", "length_ang": 1.241, "bond_order": 0.41}]}, "intermediate 3", {"point": "saddle 8", "what": "Between the two ends of its descents, Si2–O5 breaks and H26 moves from N1 to O5.", "unstable_mode_per_cm": "166i", "that_mode_mostly_changes": ["Si2–O5", "O5–H26"], "free_energy_at_25_C_kJ_per_mol": {"ωB97M-V": -5.7, "PBE0-D3(BJ)": -9.8, "r²SCAN-D4": -18.6, "LC-ωPBE-D3(BJ)": -9.7, "ωB97M-V in C-PCM": -4.7}, "energy_without_thermal_terms_by_ωB97M-V_kJ_per_mol": -102.5, "centre": "Si2", "centre's_charge": 1.8, "centre's_neighbours": [{"atoms": "Si2–O5", "group": "O(Si), which leaves", "length_ang": 2.611, "bond_order": 0.13, "charge": -1.08, "hydrogen_bonds_accepted": 1}, {"atoms": "Si2–N1", "group": "NH₃", "length_ang": 1.894, "bond_order": 0.52, "charge": -0.78, "hydrogen_bonds_accepted": 0, "angle_from_the_leaving_atom": 67}, {"atoms": "Si2–N3", "group": "NH₃", "length_ang": 1.936, "bond_order": 0.48, "charge": -0.75, "hydrogen_bonds_accepted": 0, "angle_from_the_leaving_atom": 86}, {"atoms": "Si2–N4", "group": "NH₃", "length_ang": 1.917, "bond_order": 0.5, "charge": -0.76, "hydrogen_bonds_accepted": 0, "angle_from_the_leaving_atom": 86}, {"atoms": "Si2–O8", "group": "OH", "length_ang": 1.651, "bond_order": 0.76, "charge": -0.92, "hydrogen_bonds_accepted": 0, "angle_from_the_leaving_atom": 81}, {"atoms": "Si2–O9", "group": "OH", "length_ang": 1.663, "bond_order": 0.71, "charge": -0.92, "hydrogen_bonds_accepted": 0, "angle_from_the_leaving_atom": 168}], "other_changing_bonds": [{"atoms": "O5–H26", "length_ang": 1.806, "bond_order": 0.07}]}, "the products' complex"]}, "net_reaction": {"about": "That bond's reaction with the neutral reagent, between separate molecules in the continuum with no explicit water, each at 1 mol/L but for water, which is pure. Against eight measured equilibria, ωB97M-V's net reactions are 28 kJ/mol (109%) too favourable for the four in which HF replaces a borate's OH, and 6 (47%) off on average for the rest.", "smiles": "N[Si](N)(N)O[SiH3] + O >> N[Si](N)(N)O + O[SiH3]", "free_energy_at_25_C_kJ_per_mol": {"ωB97M-V": 6.8, "PBE0-D3(BJ)": 7.5, "r²SCAN-D4": 6.6, "LC-ωPBE-D3(BJ)": 8.8, "CCSD(T)": 8.6, "ωB97M-V in C-PCM": 7.3}, "energy_without_thermal_terms_by_ωB97M-V_kJ_per_mol": 20.9}, "other_saddles_or_held_points": {"about": "These are the structures' own B3LYP-D4 energies, with no thermal terms, above the reactants' complex. None is on the paths above.", "list": [{"between": ["intermediate 3", "an adduct"], "is_a_saddle": true, "energy_kJ_per_mol": 20.5, "changing_bonds_ang": ["O–H 1.06", "O–H 1.38", "O–H 1.09", "O–H 1.45"]}, {"between": ["the products' complex", "an adduct"], "is_a_saddle": true, "energy_kJ_per_mol": 26.8, "changing_bonds_ang": ["Si–O 2.43"]}]}, "starts_in_the_search": 10500, "series": ["Si–OSiH₃, with OH or NH₂ on the centre, in which what changes is the number of NH₂ groups on the centre", "Si(NH₂)₃ bound to SiH₃ through a bridge, in which what changes is the bridge", "Si(NH₂)₃–OSiH₃ with each etchant"], "structures_ang": {"the separate cluster": ["N 0.515 0.556 1.552", "Si 0.456 -0.465 0.170", "N 1.905 -0.155 -0.669", "N 0.337 -2.172 0.287", "O -0.969 -0.055 -0.574", "Si -1.861 1.277 -0.934", "H 1.341 0.540 2.148", "H -0.322 0.682 2.118", "H 2.292 0.783 -0.733", "H 2.198 -0.735 -1.451", "H 1.093 -2.695 0.724", "H -0.562 -2.594 0.513", "H -2.486 1.834 0.292", "H -1.013 2.325 -1.558", "H -2.925 0.875 -1.884"], "the reactants' complex": ["N -0.960 -0.876 -0.306", "Si 0.601 -1.090 0.609", "N 1.705 -2.083 -0.176", "N 1.200 0.507 0.682", "O 0.086 -1.787 1.975", "Si 0.244 -2.181 3.570", "O -1.062 3.249 -1.227", "O -2.102 1.506 0.621", "O -0.292 -0.327 -3.018", "O 1.144 1.727 -1.888", "H -1.580 -1.691 -0.222", "H -0.793 -0.720 -1.330", "H 2.207 -1.788 -1.010", "H 1.702 -3.093 -0.061", "H 2.149 0.625 1.040", "H 0.597 1.223 1.091", "H -1.111 -2.417 4.116", "H 0.900 -1.067 4.293", "H 1.062 -3.410 3.690", "H -0.255 2.777 -1.541", "H -1.619 3.349 -2.014", "H -1.790 2.167 -0.048", "H -1.496 -0.038 0.039", "H -3.069 1.567 0.611", "H 0.258 0.455 -2.776", "H -1.023 0.029 -3.545", "H 1.299 1.300 -1.005", "H 1.997 2.090 -2.170"], "saddle 1": ["N -2.222 -0.995 0.401", "Si -0.595 -0.388 1.036", "N 0.431 -1.638 0.463", "N -0.864 -0.251 2.699", "O -0.504 0.963 0.144", "Si -0.278 2.575 -0.079", "O 2.915 0.743 -0.852", "O 0.985 -0.842 -2.158", "O 1.916 0.407 1.707", "O -1.822 -0.830 -2.407", "H -3.000 -0.377 0.663", "H -2.474 -1.935 0.730", "H 1.362 -1.682 0.876", "H 0.029 -2.577 0.460", "H -0.075 -0.128 3.330", "H -1.688 0.237 3.046", "H 0.462 2.778 -1.344", "H 0.490 3.150 1.051", "H -1.602 3.237 -0.165", "H 2.926 1.650 -1.193", "H 2.265 0.265 -1.416", "H 0.825 -1.238 -1.256", "H 1.416 -1.540 -2.675", "H -2.197 -1.018 -0.648", "H 1.932 1.248 2.187", "H 2.328 0.601 0.831", "H -2.124 -1.571 -2.954", "H -0.839 -0.843 -2.476"], "intermediate 1": ["N 1.583 -1.646 -0.422", "Si 0.295 -0.543 -0.611", "N 0.372 1.025 -1.366", "N -0.189 -1.362 -2.334", "O -1.220 -0.914 -0.044", "Si -1.987 -1.657 1.198", "O 3.185 1.101 1.413", "O -1.934 2.453 -0.608", "O -0.935 2.032 1.888", "O 0.732 0.212 1.060", "H 2.168 -1.682 0.406", "H 1.851 -2.336 -1.116", "H 0.477 1.077 -2.378", "H 0.991 1.713 -0.938", "H 0.548 -1.313 -3.045", "H -1.019 -0.917 -2.738", "H -1.164 -2.772 1.732", "H -2.262 -0.696 2.294", "H -3.274 -2.195 0.694", "H -1.592 1.636 2.483", "H 3.735 0.934 0.631", "H -1.427 2.238 1.051", "H -1.183 1.910 -0.977", "H 1.671 0.544 1.198", "H -0.425 -2.353 -2.221", "H 3.644 0.649 2.139", "H 0.096 0.919 1.414", "H -2.735 1.943 -0.803"], "saddle 2": ["N -0.881 -1.323 0.558", "Si 0.396 -0.544 -0.344", "N 0.177 1.015 -1.109", "N -0.411 -1.382 -1.996", "O 1.771 -1.429 -0.681", "Si 3.390 -1.285 -0.457", "O -3.311 0.110 0.563", "O -1.832 2.343 0.274", "O -0.291 2.115 2.158", "O 1.060 0.276 1.096", "H -1.248 -2.213 0.224", "H -0.747 -1.384 1.567", "H 0.047 1.058 -2.118", "H 0.859 1.725 -0.841", "H -1.372 -1.081 -2.185", "H -0.431 -2.405 -1.932", "H 4.055 -2.328 -1.274", "H 3.869 0.053 -0.889", "H 3.753 -1.486 0.969", "H -1.040 2.307 1.357", "H -3.715 -0.049 1.430", "H -2.464 -0.419 0.569", "H -1.195 1.902 -0.367", "H 0.322 1.359 1.756", "H 0.138 -1.164 -2.834", "H 0.253 2.912 2.280", "H 1.363 -0.317 1.798", "H -2.515 1.634 0.427"], "intermediate 2": ["N 0.712 -0.637 1.216", "Si 0.591 0.418 -0.436", "N 0.167 1.815 0.495", "N 0.450 1.480 -2.085", "O 2.180 0.101 -0.768", "Si 3.251 -0.890 -1.513", "O -2.066 -0.733 2.351", "O -0.538 -0.590 -1.090", "O -1.784 -2.546 0.340", "O -2.614 1.621 1.088", "H 0.950 -1.615 1.023", "H -0.164 -0.654 1.764", "H 0.428 1.856 1.479", "H -1.672 1.738 0.795", "H 0.611 0.898 -2.912", "H -0.477 1.901 -2.208", "H 3.010 -0.899 -2.978", "H 4.617 -0.385 -1.240", "H 3.121 -2.275 -0.994", "H -2.036 -1.990 1.117", "H -3.119 1.494 0.270", "H -2.526 -0.824 3.199", "H -2.379 0.120 1.954", "H 0.272 2.743 0.087", "H -2.620 -2.780 -0.091", "H 1.448 -0.286 1.836", "H 1.134 2.243 -2.129", "H -0.949 -1.324 -0.569"], "saddle 3": ["N 0.358 1.637 -1.318", "Si 0.335 0.017 -0.222", "N 0.203 1.110 1.272", "N 0.176 -1.560 0.903", "O 2.038 -0.036 -0.200", "Si 3.182 -0.788 -1.093", "O -2.085 2.108 1.153", "O -1.639 0.118 -0.223", "O 0.183 -0.922 -1.654", "O -2.749 -1.758 1.668", "H 0.958 2.374 -0.932", "H -0.565 2.058 -1.463", "H 0.976 1.778 1.300", "H 0.257 0.608 2.161", "H -0.768 -1.727 1.286", "H 0.427 -2.402 0.375", "H 3.027 -2.267 -1.066", "H 4.505 -0.448 -0.509", "H 3.168 -0.338 -2.510", "H -2.011 0.990 0.267", "H -2.681 -1.123 0.930", "H -2.079 2.938 0.653", "H -3.180 -2.537 1.286", "H -0.957 1.773 1.295", "H -0.559 -1.538 -1.716", "H 0.726 1.421 -2.249", "H 0.820 -1.523 1.699", "H -2.066 0.038 -1.091"], "intermediate 3": ["N 0.521 -1.077 1.066", "Si 0.305 -0.041 -0.587", "N -0.758 1.288 0.382", "N 0.051 1.092 -2.181", "O 1.689 0.901 -0.175", "Si 3.281 0.839 -0.519", "O -3.136 -1.287 1.000", "O 1.254 -1.173 -1.475", "O -1.237 -0.821 -0.868", "O -1.651 -0.026 2.903", "H 0.169 -2.030 0.936", "H 0.034 -0.707 1.892", "H -0.225 2.150 0.526", "H -1.069 0.973 1.316", "H 0.729 0.829 -2.902", "H -0.877 0.984 -2.600", "H 3.546 0.905 -1.981", "H 3.929 2.013 0.121", "H 3.926 -0.389 0.019", "H -2.450 -1.163 0.291", "H -2.173 0.553 3.477", "H -3.224 -2.246 1.107", "H -2.304 -0.508 2.336", "H -1.614 1.539 -0.122", "H -1.239 -1.541 -1.513", "H 1.509 -1.161 1.318", "H 0.189 2.093 -2.008", "H 0.824 -1.989 -1.762"], "saddle 4": ["N -1.177 1.039 -0.732", "Si -0.479 0.455 0.888", "N -1.272 -1.290 0.522", "N 0.489 2.161 0.999", "O 1.062 -0.178 -0.070", "Si 2.383 -1.023 0.555", "O 0.469 0.205 -2.427", "O -1.772 0.989 1.884", "O 0.398 -0.164 2.233", "O -0.458 -2.375 -2.136", "H -0.350 0.686 -1.790", "H -1.318 2.051 -0.767", "H -0.973 -1.969 1.228", "H -2.295 -1.257 0.573", "H -0.141 2.949 1.176", "H 1.155 2.141 1.776", "H 3.214 -1.301 -0.642", "H 1.959 -2.299 1.162", "H 3.148 -0.185 1.498", "H 0.936 0.886 -2.933", "H -1.182 -2.607 -2.737", "H 0.999 -0.044 -1.120", "H -0.117 -1.515 -2.466", "H -1.028 -1.693 -0.400", "H -0.074 -0.106 3.074", "H -2.096 0.634 -0.932", "H 1.028 2.392 0.158", "H -2.508 1.415 1.425"], "intermediate 4": ["N -1.205 0.863 -0.765", "Si -0.537 0.396 0.842", "N -1.194 -1.432 0.606", "N 0.320 2.180 1.029", "O 1.073 -0.171 -0.100", "Si 2.455 -0.705 0.731", "O 1.087 -0.644 -2.624", "O -1.939 0.888 1.698", "O 0.365 -0.192 2.207", "O -1.571 -1.055 -2.651", "H -1.538 -0.336 -1.932", "H -0.583 1.442 -1.332", "H -0.693 -1.961 -0.115", "H -1.128 -1.973 1.472", "H -0.386 2.912 0.910", "H 0.764 2.350 1.937", "H 3.418 -0.926 -0.378", "H 2.245 -1.993 1.419", "H 2.990 0.350 1.610", "H 1.617 -1.433 -2.819", "H -2.061 -0.661 -3.389", "H 1.071 -0.332 -1.117", "H 0.142 -0.898 -2.803", "H -2.179 -1.426 0.329", "H 0.465 0.408 2.958", "H -2.070 1.395 -0.662", "H 1.039 2.352 0.320", "H -1.965 0.602 2.621"], "saddle 5": ["N -1.346 0.920 -0.121", "Si -0.992 -0.817 -0.300", "N -1.093 -0.669 -2.254", "N -0.471 -0.894 1.588", "O 1.277 0.280 -0.550", "Si 2.576 -0.599 -1.097", "O -0.770 2.313 2.162", "O -2.532 -1.429 -0.072", "O 0.007 -2.139 -0.631", "O 1.756 2.236 1.176", "H -0.804 1.518 -0.744", "H -1.065 1.801 1.342", "H -0.303 -0.146 -2.645", "H -1.941 -0.178 -2.550", "H -0.418 -1.843 1.974", "H 0.441 -0.455 1.753", "H 2.920 -1.714 -0.181", "H 2.244 -1.129 -2.438", "H 3.750 0.305 -1.196", "H 0.881 2.341 1.635", "H 2.379 1.963 1.867", "H -1.199 3.179 2.094", "H 1.469 1.026 0.093", "H -1.093 -1.585 -2.715", "H 0.422 -2.603 0.109", "H -2.331 1.093 -0.340", "H -1.146 -0.383 2.164", "H -2.619 -2.391 -0.124"], "the products' complex": ["N -1.328 0.326 -1.222", "Si -1.185 0.865 0.432", "N -2.626 -0.337 0.970", "N 0.260 2.092 -0.107", "O 0.599 -1.593 -1.518", "Si 0.599 -2.857 -0.445", "O 2.459 0.395 -1.190", "O -0.200 0.031 1.458", "O -2.110 2.109 1.042", "O 2.504 0.358 1.542", "H -2.197 -0.120 -1.514", "H -1.036 0.963 -1.964", "H -2.426 -1.316 0.741", "H -2.767 -0.300 1.984", "H 0.674 2.578 0.696", "H 1.040 1.605 -0.580", "H -0.752 -3.024 0.146", "H 0.978 -4.085 -1.184", "H 1.588 -2.632 0.638", "H 2.678 0.321 0.571", "H 2.896 -0.452 1.901", "H 3.168 0.447 -1.848", "H -1.767 3.013 1.017", "H -3.530 -0.106 0.543", "H 1.907 -0.386 -1.432", "H -0.141 -0.911 -1.424", "H -0.059 2.826 -0.750", "H 0.775 0.190 1.498"], "saddle 6": ["N -1.933 -0.826 1.400", "Si -0.342 -0.598 0.281", "N 1.060 -0.254 -1.045", "N 0.112 0.887 1.146", "O 0.554 -1.747 1.086", "Si 0.835 -3.361 1.015", "O 0.191 3.014 -1.982", "O -1.646 1.307 -0.883", "O -1.248 -1.412 -0.883", "O 1.870 2.745 0.148", "H -1.726 -0.712 2.397", "H -2.655 -0.136 1.169", "H 1.270 -1.058 -1.647", "H 1.936 -0.002 -0.578", "H 1.292 2.014 0.534", "H -0.654 1.550 1.263", "H -0.411 -4.124 1.279", "H 1.843 -3.695 2.050", "H 1.358 -3.745 -0.321", "H 0.864 3.008 -1.253", "H 0.444 0.653 2.085", "H -0.075 3.941 -2.080", "H 2.710 2.317 -0.075", "H 0.830 0.530 -1.665", "H -0.941 -1.409 -1.800", "H -2.365 -1.748 1.283", "H -2.129 0.891 -1.612", "H -1.048 1.969 -1.313"], "intermediate 5": ["N -1.484 -0.227 0.620", "Si 0.298 -0.537 -0.149", "N 2.040 -0.733 -1.056", "N 1.069 0.274 1.276", "O -0.461 -0.972 -1.634", "Si -0.962 -2.352 -2.343", "O -0.627 3.245 0.495", "O 0.237 1.253 -0.910", "O 0.326 -2.148 0.434", "O -0.462 1.906 2.822", "H -1.478 -0.368 1.634", "H -1.851 0.717 0.463", "H 2.039 -1.513 -1.720", "H 2.797 -0.915 -0.392", "H 1.536 -0.380 1.906", "H 1.780 0.962 1.018", "H -1.529 -2.004 -3.671", "H -2.019 -3.034 -1.548", "H 0.159 -3.308 -2.551", "H -0.650 2.870 1.418", "H 0.130 1.255 2.312", "H -1.546 3.465 0.277", "H 0.113 2.315 3.486", "H 2.308 0.102 -1.586", "H 0.751 -2.301 1.287", "H -2.176 -0.877 0.237", "H -0.233 1.257 -1.760", "H -0.106 2.047 -0.365"], "saddle 7": ["N -1.414 -0.328 0.711", "Si 0.352 -0.510 -0.112", "N 2.067 -0.539 -1.055", "N 1.140 0.400 1.302", "O -0.392 -1.083 -1.542", "Si -1.184 -2.268 -2.318", "O -0.771 3.145 0.586", "O 0.090 1.236 -0.860", "O 0.657 -2.010 0.651", "O -0.564 1.629 2.672", "H -1.409 0.225 1.581", "H -2.093 0.114 0.085", "H 2.094 -1.307 -1.732", "H 2.861 -0.678 -0.424", "H 1.667 -0.249 1.890", "H 1.811 1.112 0.999", "H -0.793 -2.277 -3.750", "H -2.655 -2.071 -2.227", "H -0.857 -3.596 -1.725", "H -0.163 3.899 0.618", "H 0.329 1.020 2.062", "H -0.711 2.694 1.496", "H -0.212 1.922 3.525", "H 2.253 0.320 -1.582", "H 0.357 -2.800 0.182", "H -1.791 -1.250 0.948", "H -0.426 1.208 -1.683", "H -0.242 2.043 -0.299"], "saddle 8": ["N -1.407 0.593 -1.530", "Si -0.989 0.799 0.306", "N -2.324 -0.558 0.656", "N 0.434 1.970 -0.224", "O 0.388 -1.110 -0.824", "Si 0.517 -2.584 -0.189", "O 2.585 0.211 -1.004", "O -0.168 0.243 1.627", "O -1.950 2.097 0.704", "O 2.567 0.353 1.728", "H -2.395 0.394 -1.720", "H -1.160 1.393 -2.122", "H -2.006 -1.498 0.386", "H -2.503 -0.611 1.665", "H 0.797 2.459 0.602", "H 1.248 1.491 -0.653", "H -0.782 -3.050 0.399", "H 0.905 -3.622 -1.194", "H 1.523 -2.675 0.913", "H 2.788 0.248 0.773", "H 2.914 -0.444 2.157", "H 1.772 -0.400 -1.038", "H -2.788 1.953 1.165", "H -3.235 -0.412 0.205", "H 3.146 -0.006 -1.762", "H -0.833 -0.225 -1.818", "H 0.137 2.706 -0.873", "H 0.819 0.283 1.666"]}, "run_times": ["search by a learned potential (OrbMol-v2) plus a model of solvation (28 atoms): 758 s on 32 vCPUs (Intel Xeon).", "convergence of saddles, with the descents to their ends, by B3LYP-D4 in C-PCM water, in PySCF, 10 runs (28 atoms): 245 to 944 s each on 8 vCPUs (AMD EPYC, Intel Xeon).", "relaxation of the lowest candidates by B3LYP-D4 in C-PCM water, in PySCF, 7 runs (28 atoms): 274 to 511 s each on 8 vCPUs (AMD EPYC, Intel Xeon).", "vibrations by B3LYP-D4 in C-PCM water, in PySCF, 16 runs (15 to 28 atoms): 116 to 1,026 s each on 16 vCPUs (AMD EPYC, Intel Xeon).", "search by a learned potential (OrbMol-v2) plus a model of solvation, 3 runs (12 to 15 atoms): 99 to 310 s each on 16 vCPUs (AMD EPYC).", "relaxation of the lowest candidates by B3LYP-D4 in C-PCM water, in PySCF, 5 runs (3 to 15 atoms): 17 to 290 s each on 4 vCPUs (AMD EPYC, Intel Xeon).", "vibrations by B3LYP-D4 in C-PCM water, in PySCF, 4 runs (3 to 13 atoms): 7 to 191 s each on 4 vCPUs (AMD EPYC, Intel Xeon).", "search by a learned potential (OrbMol-v2) plus a model of solvation, 2 runs (3 to 6 atoms): 10 to 18 s each on 4 vCPUs (AMD EPYC).", "def2-TZVPD single points in PySCF, in four functionals in SMD water, and in ωB97M-V also in C-PCM and a vacuum, 20 runs (3 to 28 atoms): 18 to 1,377 s each on 4 vCPUs (AMD EPYC, Intel Xeon)."]}